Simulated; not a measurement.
{"formula": "MgRh2Ga", "space_group": "P4/mmm", "property": "optical response and colour of a metal", "method": {"name": "r²SCAN", "program": "dft", "known_error": "In our tests on 21 metals, its reflectance near 633 nm missed the measured one by 4 percentage points in the median, but by 19 to 28 in copper, TiN and AuAl₂, and in an earlier test by 38 in VN."}, "notes": ["The spectrum is that of independent particles, without local fields or spin–orbit coupling. The free electrons' damping isn't calculated, but taken as 0.1 eV. The transitions between bands are smeared by 0.1 eV, and their lifetimes, which would smooth peaks and dips, are left out.", "A reflectance is a flat surface's at normal incidence, and the colour is that of its mirror reflection in daylight. They and ε are means over polarisations. The film is free-standing and has that mean ε, and the sunlight is AM1.5G. The sphere is far smaller than the wavelength, and a value for a range is a mean over photon energy.", "The lowest plasmon is taken as the first energy at which ε₁ rises through zero with an ε₂ under 2, or under 5 if that zero is sharp. The strongest peak of energy loss can lie far higher. Over 8 eV ε₁ often grazes zero, so the plasmon can be many eV wide, and another zero could have counted. Its energy hasn't been tested against measurement."], "values": {"unscreened_plasma_energy_of_free_electrons_eV": 5.79, "least_unscreened_plasma_energy_over_polarisations_eV": 5.43, "polarisation_of_plasmon_and_onset": "none, as they are those of the mean ε", "lowest_plasmon_eV": 18.53, "interband_onset_eV": null, "reflectance_percent": {"450 nm": 51, "550 nm": 50, "633 nm": 53, "650 nm": 53}, "permittivity_at_633_nm": {"ε1": -1.7, "ε2": 16}, "interband_ε2": {"0.5 eV": 16, "0.75 eV": 19, "1 eV": 19, "1.25 eV": 16, "1.5 eV": 17, "2 eV": 16, "3 eV": 10, "5 eV": 4.7}, "plasmonic_quality_−ε1/ε2_at_633_nm": 0.1, "colour_CIELAB": {"L*": 77, "a*": 0, "b*": 0, "C*": 0}, "sunlight_absorbed_by_an_opaque_piece_percent": 41, "daylight_through_a_10_nm_film_percent": 28, "width_of_hyperbolic_range_eV": 0.0, "absorption_of_a_small_sphere_in_water_um2_per_um3": {"400 to 700 nm": 19, "700 to 1350 nm": 7.2}, "mean_interband_ε2_from_800_to_2500_nm": 18}, "structure": {"cell": {"a": 3.035, "c": 6.103}, "sites": [["Mg", "1a", 0, 0, 0], ["Rh", "2h", 0.5, 0.5, 0.2658], ["Ga", "1b", 0, 0, 0.5]], "relaxed_in": "r²SCAN", "starting_structure": "a calculated one from the Open Quantum Materials Database"}, "ground_state": {"method": "r²SCAN", "program": "dft", "energy_above_hull_meV_per_atom": 19, "magnetic_order": "none"}, "notes_on_the_results": {"notes": ["The free electrons' plasma energy is 5.79 eV (6.0 across c and 5.4 along c). The mean ε₁ first rises through zero at 4.34 eV, but with an ε₂ of 5.4 that is too damped to count as a plasmon. The lowest zero that is sharp, or has little loss, is the plasmon at 18.53 eV.", "Up to 8 eV, the mean ε₂ of the transitions between bands has local peaks of 20 at 0.9 eV and 7.1 at 5.7 eV. It is already over 1 at 0.3 eV, the lowest energy that is looked at, so no onset is given. A clear window, in which it stays under 1 just above the plasmon, is looked for only where the plasmon lies under 5 eV.", "At 633 nm, depending on the polarisation, it reflects 52% across c and 54% along c, a contrast of 2 points.", "Between 0.5 and 5 eV, a small sphere of it in water absorbs with its most prominent peak at 4.26 eV, where its cross-section for each volume is 61 μm² per μm³ and ε is −0.44 + 5.8i for the polarisation that absorbs most. The sphere's plasmon needs ε₁ near −3.5 and a small ε₂.", "From 5.84 eV to 6.07 eV, ε₁ is negative for one polarisation and positive for another, and that is the widest of several such stretches. But to count as hyperbolic it has to be larger in size than ε₂ in both, and no such range is 0.05 eV wide. Within that stretch it comes nearest at 5.92 eV, where ε is 1.4 + 5.5i across c and −0.68 + 7.6i along c.", "The remaining notes are on the crystal's structure and ground state.", "The crystal lies 19 meV per atom above another structure of this formula, one from the Materials Project in space group Fm-3m."]}, "run_times": {"this_property": ["r²SCAN single point with independent-particle optics (4 atoms, 980 k-points, 245-point k-mesh for the optics, 58 bands, k·p interpolation between the k-points): 16 s on 4 vCPUs (AMD EPYC)."]}}